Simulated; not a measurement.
{"formula": "Tl2CoBr2F2", "space_group": "C2/m", "property": "refractive index and optical absorption", "method": {"name": "r²SCAN+U+rVV10 by independent particles, moved to HSE06's gap, without excitons, local fields, phonons or spin–orbit coupling", "program": "dft", "known_error": "We have no test on magnets, and in our tests on 54 other crystals with direct gaps over 1.2 eV, it missed the refractive index measured below the gap by 3% on average."}, "notes": ["In a magnet one shift for all transitions is crude, and those within an ion's own shell, which colour many such crystals, are missing. Local fields would lower the index and the absorption most for light polarised perpendicular to its layers. In our tests on four layered semiconductors, that index less the one within the layers was 0.2 to 0.6 too high, so a large birefringence may be half the real one, and a small one many times too small or of the wrong sign. If p, d or f levels of Tl form a band edge, spin–orbit coupling mixes them, which can brighten a weak or forbidden transition, though not one that parity forbids, and can shrink the spread between polarisations.", "The onsets share the error of HSE06's gap. In our tests on 44 magnetic insulators of 3d metals, HSE06 missed the measured gap, mostly an edge of absorption, by 0.7 eV on average, and was usually too wide.", "The remaining notes are on the crystal's structure and ground state.", "In our tests on five chlorides and bromides, the gap in r²SCAN with a U was up to 1.5 eV too narrow. We have tested no fluoride, whose gap may be several eV too narrow.", "r²SCAN+U+rVV10 can choose the wrong magnetic order, or give one to a crystal that really has none."], "caution": "Some of these results are doubtful; see the notes after them.", "structure": {"cell": {"a": 12.507, "b": 3.89, "c": 7.864, "beta": 122.93}, "sites": [["Tl", "4i", 0.1723, 0, 0.7198], ["Co", "2a", 0, 0, 0], ["Br", "4i", 0.4412, 0, 0.7328], ["F", "4i", 0.1745, 0, 0.0603]], "relaxed_in": "r²SCAN+U+rVV10 (U = 2.3 eV on Co)", "starting_structure": "a calculated one from the Alexandria database"}, "values": {"refractive_index_at_long_wavelengths": 2.03, "electronic_permittivity": 4.11, "refractive_index_at_589_nm": 2.09, "refractive_index_at_589_nm_by_polarisation": {"at 48° from c": 2.06, "along b": 2.08, "at 15° from a": 2.12}, "birefringence_at_long_wavelengths": 0.05, "birefringence_at_589_nm": 0.058, "abbe_number": 23, "onset_of_direct_absorption_at_1_per_μm_eV": 4.25, "onset_above_band_gap_eV": 0.34, "onset_of_direct_absorption_at_10_per_μm_eV": 4.85, "direct_absorption_at_589_nm_per_μm": 0, "efficiency_of_an_ideal_solar_cell_0.5_μm_thick_by_direct_absorption_percent": 0.0}, "ground_state": {"method": "r²SCAN+U+rVV10", "program": "dft", "energy_above_hull_meV_per_atom": 70, "magnetic_order": "antiferromagnetic"}, "notes_on_the_results": {"notes": ["Those differ slightly, which adds to the error of any difference between the runs, and can by itself fail a check.", "Every transition is moved up by 0.97 eV, which makes the least direct gap 4.02 eV, as in HSE06. The band gap in HSE06 is 3.91 eV, and without phonons nothing is absorbed between the two. The spectrum's run in the DFT code moved the transitions up by 0.72 eV, and our own script moved them from there to HSE06's direct gap, keeping their dipoles and finding the change in ε₁ by the Kramers–Kronig relation.", "The transition across r²SCAN+U+rVV10's least direct gap is weak: its Kane energy 2|p|²/m is 0.03 eV, as a mean over polarisations. The first transition at that point whose mean Kane energy is 1 eV or more lies 1.71 eV higher.", "Some polarisation reaches 1 per μm at 4.13 eV, and at 4.35 eV all of them do, a spread of 0.23 eV. The first polarisation lies at 49° from c and the last at 9° from a, 83° apart.", "Up to 11 eV, the mean ε₂, smoothed by 0.1 eV, has a peak of 6.7 at 6.9 eV.", "The mean indices, the absorption, its onsets and the efficiency are from n and k averaged over the three principal polarisations, whose permittivities are the eigenvalues of the complex tensor. The electronic permittivity is the mean of those eigenvalues in the static limit, and so needn't be the mean index squared."]}, "run_times": {"this_property": ["HSE06 single point with band energies (14 atoms, 36 k-points, bands at 6 k-points, spin-polarised): 72 s on 16 vCPUs (Intel Xeon).", "PBEsol+U single point (14 atoms, 12 k-points, spin-polarised): 26 s on 4 vCPUs (Intel Xeon).", "PBEsol+U single point (14 atoms, 12 k-points, spin-polarised): 7 s on 16 vCPUs (Intel Xeon).", "PBEsol+U search for the lowest filling of the orbitals (14 atoms, 12 k-points, spin-polarised, light settings): 51 s on 4 vCPUs (Intel Xeon).", "HSE06 single point with band energies (14 atoms, 36 k-points, bands at 6 k-points, spin-polarised): 4.4 min on 16 vCPUs (Intel Xeon).", "r²SCAN+U+rVV10 single point with independent-particle optics (14 atoms, 120 k-points, 60-point k-mesh for the optics, 141 bands, k·p interpolation between the k-points, spin-polarised): 2.1 min on 16 vCPUs (Intel Xeon).", "r²SCAN+U+rVV10 single point with independent-particle optics (14 atoms, 120 k-points, 1 k-point for the optics, 38 empty bands, spin-polarised): 90 s on 16 vCPUs (Intel Xeon).", "Together these used 2.6 vCPU-hours.", "Of these, the runs added for a hybrid functional (methods run: HSE06, PBEsol+U) used 96 vCPU-minutes.", "Of these, the runs added for an absorption spectrum (methods run: r²SCAN+U+rVV10) used 58 vCPU-minutes.", "A calculation may also rest on runs that weren't added for it."]}}